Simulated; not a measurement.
{"formula": "Sc4Pd2AgGa", "space_group": "R-3m", "property": "Bader charges", "method": {"name": "r²SCAN, with Bader's analysis of the density", "program": "our DFT code", "known_error": "In our tests on over 100 crystals, our DFT code's and VASP's mean charges of an element differed by 0.01 e in the median, and by about 0.3 e at most, in perchlorates, where our DFT code's match a calculation with all the electrons."}, "notes": ["A Bader charge is not an oxidation state: in a salt it's usually smaller, and in an alloy it also counts how the atoms share the space.", "Our own script averages the atoms' charges, and gives any maximum of the density on a bond between two like atoms of a non-metal or metalloid to those atoms.", "Electrons between the atoms, as in an electride, count as an atom's unless the density has a maximum there."], "values": {"mean_charges_e": {"Sc": 1.56, "Pd": -1.78, "Ag": -1.35, "Ga": -1.31}, "mean_basin_volumes_Å3": {"Sc": 11.5, "Pd": 26.9, "Ag": 25.3, "Ga": 24.1}}, "structure": {"cell": {"a": 4.713, "c": 23.246}, "sites": [["Sc", "6c", 0, 0, 0.1252], ["Sc", "6c", 0, 0, 0.376], ["Pd", "6c", 0, 0, 0.2475], ["Ag", "3a", 0, 0, 0], ["Ga", "3b", 0, 0, 0.5]], "relaxed_in": "r²SCAN", "starting_structure": "a calculated one from the Alexandria database"}, "ground_state": {"method": "r²SCAN", "program": "our DFT code", "energy_above_hull_meV_per_atom": 27, "magnetic_order": "none"}, "run_times": {"this_property": ["Our DFT code, r²SCAN single point with Bader charges (8 atoms, 784 k-points): 21 s on 4 vCPUs (AMD EPYC)."]}}